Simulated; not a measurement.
{"formula": "Sr2SiSe4", "space_group": "P2_1/m", "property": "spin–orbit splittings at the band edges", "method": {"name": "r²SCAN with spin–orbit coupling", "program": "dft", "known_error": "In our tests on 11 semiconductors with no atom heavier than tellurium, r²SCAN's split-off energies were typically 5% under the measured ones (in Carrier and Wei, arXiv:cond-mat/0403409), while its gaps are usually too narrow, and its spin splittings have had only one test against measurement (Sakano et al., arXiv:1205.3005)."}, "notes": ["The bands, and so the gap, were made self-consistent with spin–orbit coupling, with no atom moved.", "The crystal has an inversion, which with time reversal keeps every level twofold, so no band's spins are split.", "Coordinates of k are in the reciprocal axes of the conventional cell.", "The remaining notes are on the crystal's structure and ground state.", "The gap in r²SCAN+rVV10 is typically 20 to 30% too narrow, by our tests."], "values": {"r²SCAN_gap_without_the_coupling_eV": 2.69, "r²SCAN_gap_with_the_coupling_eV": 2.65, "valence_top_at": "Γ", "conduction_bottom_at": "near k = (0.33, 0, 0.02)", "valence_spin_splitting_meV": 0, "valence_spin_splitting_coefficient_α_eV_Å": 0, "conduction_spin_splitting_meV": 0, "conduction_spin_splitting_coefficient_α_eV_Å": 0}, "structure": {"cell": {"a": 6.883, "b": 6.933, "c": 8.482, "beta": 108.1}, "sites": [["Sr", "2e", 0.2237, 0.25, 0.0531], ["Sr", "2e", 0.2669, 0.25, 0.5685], ["Si", "2e", 0.7793, 0.25, 0.2009], ["Se", "2e", 0.5873, 0.25, 0.3757], ["Se", "2e", 0.6071, 0.25, 0.9261], ["Se", "4f", 0.003, 0.0035, 0.7389]], "relaxed_in": "r²SCAN+rVV10", "starting_structure": "a calculated one from the Alexandria database"}, "ground_state": {"method": "r²SCAN+rVV10", "program": "dft", "energy_above_hull_meV_per_atom": 0, "magnetic_order": "none"}, "notes_on_the_results": {"notes": ["Without the coupling, neither edge is a threefold level that lies clear of the other bands, so no split-off energy is given."]}, "run_times": {"this_property": ["r²SCAN single point, 2 runs (14 atoms): 12 s (24 k-points) and 28 s (96 k-points) on 4 vCPUs (AMD EPYC).", "r²SCAN single point with band energies (14 atoms, 24 k-points, bands at 84 k-points): 15 s on 16 vCPUs (AMD EPYC).", "r²SCAN single point with band energies (14 atoms, 24 k-points, bands at 33 k-points): 28 s on 4 vCPUs (AMD EPYC).", "r²SCAN+SOC single point with band energies (14 atoms, 24 k-points, with a search for the band edges over many further k-points): 22 s on 16 vCPUs (AMD EPYC).", "Together these used 14 vCPU-minutes."]}}